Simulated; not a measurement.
{"material": "amorphous La₀.₆Hf₀.₄O₁.₇ on GaN", "family": "amorphous insulators on GaN and silicon carbide", "design": {"channel": "GaN", "host": "La", "guest": "Hf", "share": 0.4, "nitrogen": 0}, "what": "one periodic stack of amorphous La₀.₆Hf₀.₄O₁.₇ and GaN(0001), with two interfaces", "formula": "Ga120Hf15La22H18N120O72", "method": "Quenched from the melt with the learned potential PET-MAD, and partly relaxed in r²SCAN with the channel's inner planes held. The barriers use this stack's line-up, HSE06 edges for the channel, and dielectric-dependent PBE0 edges for the vibrating glass. The channel is two mirrored halves, whose backs are capped with hydrogen and face each other across a gap.", "check_against_measurements": {"summary": "Barriers for holes were compared with 18 photoemission values from three groups, mostly of simple oxides on GaN. A change of insulator within one group's values was 0.63 eV off, against 1.03 eV for predicting no change, but among the metal oxides alone it was hardly better than predicting no change. Barriers for electrons failed the same check (1.6 eV off, no better than no change), and oxynitrides, the interface's own dipole and the other properties are unchecked.", "properties": {"barrier for holes": {"bar": "missed, with an error in a change of 0.63 eV, where 0.5 was allowed and predicting no change gives 1.03", "least_change_taken_as_resolved": "0.65 eV"}}, "failed": {"barrier for electrons": "an error in a change of 1.63 eV, against a bar of 0.50 and 1.60 for predicting no change"}}, "known_limit": "Against 12 measured cases on GaN and SiC, ten of this method's conduction edges were within about 0.8 eV, as often high as low. MgO's was about 3 eV too low, and that of an oxide of Al and Ti 1.5 eV too high. So a change in the barrier for electrons between insulators was no better than predicting none.", "caveats": ["By our own rule, a cell is partly crystallised if its cations' strongest Bragg peak is over half a perfect crystal's. Glassy ones have 0.15 to 0.4 of it, and some lie between.", "The hybrid's gaps of these glasses can miss those of real films by about 2 eV either way. Silica's is 9.9 eV against a measured 8.9 (Afanas'ev and Stesmans, 2000), and MgO's barriers on GaN are 2.3 eV for holes and 0.1 for electrons, against a measured 1.2 and 2.8 (Supardan and colleagues, 2019)."], "against_photoemission": "This very pair wasn't compared. In the check's La₂O₃ on GaN, the barrier for holes is 0.97 eV below one group's measured value. This design may miss by another amount.", "quench_ps": 13.8, "partly_crystallised": false, "strongest_bragg_peak_of_the_cations": 0.279, "barriers_ev": {"electrons": 2.021, "holes": 0.493}, "r2scan_gap_at_one_k_point_ev": 2.313, "largest_force_left_ev_angstrom": 0.115, "structure_from_learned_potential": {"lattice_angstrom": [[9.567, 5.524, 0.0], [-9.567, 5.524, 0.0], [0.0, 0.0, 46.368]], "sites_fractional": [["Ga", 0.9999, 0.4996, 0.5962], ["Ga", 0.1634, 0.8328, 0.6049], ["Ga", 0.9986, 0.9948, 0.6054], ["Ga", 0.1703, 0.3291, 0.605], ["Ga", 0.3293, 0.6641, 0.6061], ["Ga", 0.3397, 0.1717, 0.6065], ["Ga", 0.4973, 0.5037, 0.6028], ["Ga", 0.6639, 0.8316, 0.6049], ["Ga", 0.5007, 0.9999, 0.6062], ["Ga", 0.6715, 0.3303, 0.6041], ["Ga", 0.8262, 0.6611, 0.6056], ["Ga", 0.8348, 0.1638, 0.6067], ["N", 0.1667, 0.6675, 0.5906], ["N", 0.3342, 0.001, 0.5925], ["N", 0.1672, 0.161, 0.5914], ["N", 0.3277, 0.499, 0.5903], ["N", 0.4957, 0.8317, 0.5919], ["N", 0.5058, 0.3369, 0.5917], ["N", 0.6663, 0.6681, 0.5902], ["N", 0.834, 0.9989, 0.5921], ["N", 0.6685, 0.1624, 0.5912], ["N", 0.8328, 0.4987, 0.59], ["N", 0.9947, 0.8279, 0.5915], ["N", 0.0006, 0.331, 0.592], ["Ga", 0.1693, 0.6691, 0.548], ["Ga", 0.3341, 0.0009, 0.5497], ["Ga", 0.167, 0.1653, 0.5493], ["Ga", 0.3324, 0.5002, 0.5487], ["Ga", 0.4996, 0.8334, 0.5495], ["Ga", 0.5002, 0.3334, 0.5492], ["Ga", 0.6669, 0.6674, 0.5486], ["Ga", 0.8335, 0.9995, 0.5495], ["Ga", 0.6667, 0.1654, 0.5492], ["Ga", 0.8312, 0.5002, 0.5477], ["Ga", 0.9991, 0.8327, 0.5493], ["Ga", 1.0, 0.3305, 0.5484], ["N", 0.0, 0.5, 0.5353], ["N", 0.1667, 0.8333, 0.5353], ["N", 0.0, 0.0, 0.5353], ["N", 0.1667, 0.3333, 0.5353], ["N", 0.3333, 0.6667, 0.5353], ["N", 0.3333, 0.1667, 0.5353], ["N", 0.5, 0.5, 0.5353], ["N", 0.6667, 0.8333, 0.5353], ["N", 0.5, 0.0, 0.5353], ["N", 0.6667, 0.3333, 0.5353], ["N", 0.8333, 0.6667, 0.5353], ["N", 0.8333, 0.1667, 0.5353], ["Ga", 0.0, 0.5, 0.4931], ["Ga", 0.1667, 0.8333, 0.4931], ["Ga", 0.0, 0.0, 0.4931], ["Ga", 0.1667, 0.3333, 0.4931], ["Ga", 0.3333, 0.6667, 0.4931], ["Ga", 0.3333, 0.1667, 0.4931], ["Ga", 0.5, 0.5, 0.4931], ["Ga", 0.6667, 0.8333, 0.4931], ["Ga", 0.5, 0.0, 0.4931], ["Ga", 0.6667, 0.3333, 0.4931], ["Ga", 0.8333, 0.6667, 0.4931], ["Ga", 0.8333, 0.1667, 0.4931], ["N", 0.1667, 0.6667, 0.4793], ["N", 0.3333, 1.0, 0.4793], ["N", 0.1667, 0.1667, 0.4793], ["N", 0.3333, 0.5, 0.4793], ["N", 0.5, 0.8333, 0.4793], ["N", 0.5, 0.3333, 0.4793], ["N", 0.6667, 0.6667, 0.4793], ["N", 0.8333, 1.0, 0.4793], ["N", 0.6667, 0.1667, 0.4793], ["N", 0.8333, 0.5, 0.4793], ["N", 0.0, 0.8333, 0.4793], ["N", 1.0, 0.3333, 0.4793], ["Ga", 0.1667, 0.6667, 0.4371], ["Ga", 0.3333, 1.0, 0.4371], ["Ga", 0.1667, 0.1667, 0.4371], ["Ga", 0.3333, 0.5, 0.4371], ["Ga", 0.5, 0.8333, 0.4371], ["Ga", 0.5, 0.3333, 0.4371], ["Ga", 0.6667, 0.6667, 0.4371], ["Ga", 0.8333, 1.0, 0.4371], ["Ga", 0.6667, 0.1667, 0.4371], ["Ga", 0.8333, 0.5, 0.4371], ["Ga", 0.0, 0.8333, 0.4371], ["Ga", 1.0, 0.3333, 0.4371], ["N", 0.0, 0.5, 0.4233], ["N", 0.1667, 0.8333, 0.4233], ["N", 0.0, 0.0, 0.4233], ["N", 0.1667, 0.3333, 0.4233], ["N", 0.3333, 0.6667, 0.4233], ["N", 0.3333, 0.1667, 0.4233], ["N", 0.5, 0.5, 0.4233], ["N", 0.6667, 0.8333, 0.4233], ["N", 0.5, 0.0, 0.4233], ["N", 0.6667, 0.3333, 0.4233], ["N", 0.8333, 0.6667, 0.4233], ["N", 0.8333, 0.1667, 0.4233], ["Ga", 0.0, 0.5, 0.3811], ["Ga", 0.1667, 0.8333, 0.3811], ["Ga", 0.0, 0.0, 0.3811], ["Ga", 0.1667, 0.3333, 0.3811], ["Ga", 0.3333, 0.6667, 0.3811], ["Ga", 0.3333, 0.1667, 0.3811], ["Ga", 0.5, 0.5, 0.3811], ["Ga", 0.6667, 0.8333, 0.3811], ["Ga", 0.5, 0.0, 0.3811], ["Ga", 0.6667, 0.3333, 0.3811], ["Ga", 0.8333, 0.6667, 0.3811], ["Ga", 0.8333, 0.1667, 0.3811], ["N", 0.1667, 0.6667, 0.3673], ["N", 0.3333, 1.0, 0.3673], ["N", 0.1667, 0.1667, 0.3673], ["N", 0.3333, 0.5, 0.3673], ["N", 0.5, 0.8333, 0.3673], ["N", 0.5, 0.3333, 0.3673], ["N", 0.6667, 0.6667, 0.3673], ["N", 0.8333, 1.0, 0.3673], ["N", 0.6667, 0.1667, 0.3673], ["N", 0.8333, 0.5, 0.3673], ["N", 0.0, 0.8333, 0.3673], ["N", 1.0, 0.3333, 0.3673], ["H", 0.3333, 1.0, 0.3453], ["H", 0.1667, 0.1667, 0.3453], ["H", 0.3333, 0.5, 0.3453], ["H", 0.5, 0.8333, 0.3453], ["H", 0.6667, 0.6667, 0.3453], ["H", 0.6667, 0.1667, 0.3453], ["H", 0.8333, 0.5, 0.3453], ["H", 0.0, 0.8333, 0.3453], ["H", 1.0, 0.3333, 0.3453], ["Ga", 0.0015, 0.4963, 0.0034], ["Ga", 0.1721, 0.8373, 0.9997], ["Ga", 0.0052, 0.0019, 0.9997], ["Ga", 0.1664, 0.3309, 0.0022], ["Ga", 0.3355, 0.67, 0.0007], ["Ga", 0.3282, 0.1628, 0.9994], ["Ga", 0.5001, 0.4989, 0.9962], ["Ga", 0.6684, 0.8337, 0.0075], ["Ga", 0.5033, 0.0055, 0.9996], ["Ga", 0.6704, 0.3361, 0.9998], ["Ga", 0.844, 0.6711, 0.9989], ["Ga", 0.834, 0.1681, 0.0003], ["N", 0.168, 0.6679, 0.0143], ["N", 0.3359, 0.0004, 0.0143], ["N", 0.1667, 0.1657, 0.0153], ["N", 0.3373, 0.5022, 0.013], ["N", 0.503, 0.837, 0.0144], ["N", 0.5002, 0.3341, 0.012], ["N", 0.6705, 0.6654, 0.0118], ["N", 0.8356, 0.0014, 0.0138], ["N", 0.6693, 0.1692, 0.0139], ["N", 0.8353, 0.5027, 0.0142], ["N", 0.0049, 0.8363, 0.0138], ["N", 0.9993, 0.3301, 0.0156], ["Ga", 0.167, 0.6676, 0.0563], ["Ga", 0.3334, 0.0002, 0.056], ["Ga", 0.1672, 0.1663, 0.0565], ["Ga", 0.3345, 0.5003, 0.0555], ["Ga", 0.4988, 0.8342, 0.0569], ["Ga", 0.4996, 0.3331, 0.0549], ["Ga", 0.6669, 0.6638, 0.056], ["Ga", 0.8359, 0.0023, 0.0567], ["Ga", 0.6669, 0.1671, 0.0559], ["Ga", 0.833, 0.5001, 0.0563], ["Ga", 0.0011, 0.8339, 0.0558], ["Ga", 1.0, 0.3326, 0.057], ["N", 0.0, 0.5, 0.0698], ["N", 0.1667, 0.8333, 0.0698], ["N", 0.0, 0.0, 0.0698], ["N", 0.1667, 0.3333, 0.0698], ["N", 0.3333, 0.6667, 0.0698], ["N", 0.3333, 0.1667, 0.0698], ["N", 0.5, 0.5, 0.0698], ["N", 0.6667, 0.8333, 0.0698], ["N", 0.5, 0.0, 0.0698], ["N", 0.6667, 0.3333, 0.0698], ["N", 0.8333, 0.6667, 0.0698], ["N", 0.8333, 0.1667, 0.0698], ["Ga", 0.0, 0.5, 0.112], ["Ga", 0.1667, 0.8333, 0.112], ["Ga", 0.0, 0.0, 0.112], ["Ga", 0.1667, 0.3333, 0.112], ["Ga", 0.3333, 0.6667, 0.112], ["Ga", 0.3333, 0.1667, 0.112], ["Ga", 0.5, 0.5, 0.112], ["Ga", 0.6667, 0.8333, 0.112], ["Ga", 0.5, 0.0, 0.112], ["Ga", 0.6667, 0.3333, 0.112], ["Ga", 0.8333, 0.6667, 0.112], ["Ga", 0.8333, 0.1667, 0.112], ["N", 0.1667, 0.6667, 0.1258], ["N", 0.3333, 1.0, 0.1258], ["N", 0.1667, 0.1667, 0.1258], ["N", 0.3333, 0.5, 0.1258], ["N", 0.5, 0.8333, 0.1258], ["N", 0.5, 0.3333, 0.1258], ["N", 0.6667, 0.6667, 0.1258], ["N", 0.8333, 1.0, 0.1258], ["N", 0.6667, 0.1667, 0.1258], ["N", 0.8333, 0.5, 0.1258], ["N", 0.0, 0.8333, 0.1258], ["N", 1.0, 0.3333, 0.1258], ["Ga", 0.1667, 0.6667, 0.168], ["Ga", 0.3333, 1.0, 0.168], ["Ga", 0.1667, 0.1667, 0.168], ["Ga", 0.3333, 0.5, 0.168], ["Ga", 0.5, 0.8333, 0.168], ["Ga", 0.5, 0.3333, 0.168], ["Ga", 0.6667, 0.6667, 0.168], ["Ga", 0.8333, 1.0, 0.168], ["Ga", 0.6667, 0.1667, 0.168], ["Ga", 0.8333, 0.5, 0.168], ["Ga", 0.0, 0.8333, 0.168], ["Ga", 1.0, 0.3333, 0.168], ["N", 0.0, 0.5, 0.1818], ["N", 0.1667, 0.8333, 0.1818], ["N", 0.0, 0.0, 0.1818], ["N", 0.1667, 0.3333, 0.1818], ["N", 0.3333, 0.6667, 0.1818], ["N", 0.3333, 0.1667, 0.1818], ["N", 0.5, 0.5, 0.1818], ["N", 0.6667, 0.8333, 0.1818], ["N", 0.5, 0.0, 0.1818], ["N", 0.6667, 0.3333, 0.1818], ["N", 0.8333, 0.6667, 0.1818], ["N", 0.8333, 0.1667, 0.1818], ["Ga", 0.0, 0.5, 0.224], ["Ga", 0.1667, 0.8333, 0.224], ["Ga", 0.0, 0.0, 0.224], ["Ga", 0.1667, 0.3333, 0.224], ["Ga", 0.3333, 0.6667, 0.224], ["Ga", 0.3333, 0.1667, 0.224], ["Ga", 0.5, 0.5, 0.224], ["Ga", 0.6667, 0.8333, 0.224], ["Ga", 0.5, 0.0, 0.224], ["Ga", 0.6667, 0.3333, 0.224], ["Ga", 0.8333, 0.6667, 0.224], ["Ga", 0.8333, 0.1667, 0.224], ["N", 0.1667, 0.6667, 0.2379], ["N", 0.3333, 1.0, 0.2379], ["N", 0.1667, 0.1667, 0.2379], ["N", 0.3333, 0.5, 0.2379], ["N", 0.5, 0.8333, 0.2379], ["N", 0.5, 0.3333, 0.2379], ["N", 0.6667, 0.6667, 0.2379], ["N", 0.8333, 1.0, 0.2379], ["N", 0.6667, 0.1667, 0.2379], ["N", 0.8333, 0.5, 0.2379], ["N", 0.0, 0.8333, 0.2379], ["N", 1.0, 0.3333, 0.2379], ["H", 0.3333, 1.0, 0.2598], ["H", 0.1667, 0.1667, 0.2598], ["H", 0.3333, 0.5, 0.2598], ["H", 0.5, 0.8333, 0.2598], ["H", 0.6667, 0.6667, 0.2598], ["H", 0.6667, 0.1667, 0.2598], ["H", 0.8333, 0.5, 0.2598], ["H", 0.0, 0.8333, 0.2598], ["H", 1.0, 0.3333, 0.2598], ["O", 0.6438, 0.2639, 0.6997], ["O", 0.6885, 0.3414, 0.96], ["O", 0.4881, 0.8234, 0.697], ["La", 0.2999, 0.1377, 0.7391], ["O", 0.7308, 0.2597, 0.8164], ["O", 0.7974, 0.6221, 0.644], ["O", 0.7198, 0.0217, 0.7772], ["O", 0.24, 0.0534, 0.7939], ["O", 0.3369, 0.5177, 0.6946], ["O", 0.8685, 0.5115, 0.9134], ["La", 0.129, 0.9769, 0.9191], ["La", 0.961, 0.7398, 0.6772], ["O", 0.4529, 0.7493, 0.7737], ["O", 0.4821, 0.5251, 0.6413], ["La", 0.2918, 0.5536, 0.8017], ["O", 0.1434, 0.6274, 0.775], ["Hf", 0.8299, 0.7341, 0.7472], ["Hf", 0.167, 0.1388, 0.6665], ["O", 0.3546, 0.2033, 0.6459], ["O", 0.7293, 0.9198, 0.8294], ["O", 0.0675, 0.1889, 0.6963], ["O", 0.6488, 0.8294, 0.6444], ["Hf", 0.6473, 0.8008, 0.7917], ["O", 0.3057, 0.8849, 0.8225], ["La", 0.1259, 0.4372, 0.6778], ["La", 0.313, 0.8711, 0.678], ["O", 0.5629, 0.4104, 0.8952], ["O", 0.4094, 0.6889, 0.8406], ["O", 0.3298, 0.3481, 0.7733], ["La", 0.4795, 0.219, 0.9314], ["O", 0.1728, 0.2023, 0.9105], ["O", 0.6761, 0.1992, 0.907], ["La", 0.5405, 0.9429, 0.7421], ["O", 0.5013, 0.0102, 0.9603], ["O", 0.0241, 0.7565, 0.755], ["La", 0.5275, 0.3708, 0.8008], ["O", 0.0671, 0.4219, 0.7266], ["O", 0.9957, 0.0047, 0.9606], ["La", 0.4712, 0.5534, 0.7353], ["O", 0.9055, 0.8583, 0.712], ["Hf", 0.0006, 0.1614, 0.9368], ["O", 0.6679, 0.5329, 0.7594], ["La", 0.9251, 0.5009, 0.8078], ["O", 0.1847, 0.6817, 0.9143], ["La", 0.895, 0.8041, 0.8389], ["La", 0.4905, 0.5459, 0.859], ["Hf", 0.3717, 0.8559, 0.9342], ["O", 0.8324, 0.8, 0.7893], ["O", 0.8978, 0.0107, 0.9064], ["La", 0.5781, 0.4234, 0.6692], ["O", 0.5049, 0.5082, 0.9561], ["O", 0.3236, 0.9296, 0.7487], ["Hf", 0.026, 0.6375, 0.9406], ["O", 0.3477, 0.6926, 0.9616], ["O", 0.4843, 0.3622, 0.7171], ["La", 0.6996, 0.5978, 0.923], ["O", 0.0012, 0.9836, 0.6466], ["O", 0.5453, 0.5996, 0.8069], ["O", 0.5131, 0.0197, 0.6471], ["O", 0.7406, 0.5118, 0.8351], ["O", 0.089, 0.0707, 0.835], ["Hf", 0.2577, 0.0253, 0.8386], ["Hf", 0.1936, 0.8339, 0.7836], ["Hf", 0.6736, 0.3759, 0.7364], ["O", 0.1276, 0.8944, 0.8695], ["O", 0.0851, 0.1179, 0.7581], ["O", 0.8383, 0.1626, 0.647], ["O", 0.4408, 0.1992, 0.8447], ["O", 0.3441, 0.9971, 0.9109], ["O", 0.7471, 0.091, 0.7053], ["O", 0.8787, 0.6807, 0.9591], ["Hf", 0.6813, 0.165, 0.6679], ["O", 0.8542, 0.4083, 0.7576], ["Hf", 0.8038, 0.1295, 0.8153], ["O", 0.8416, 0.1736, 0.96], ["Hf", 0.1577, 0.1924, 0.7979], ["O", 0.1746, 0.8256, 0.9592], ["O", 0.2902, 0.4916, 0.8849], ["La", 0.2465, 0.7119, 0.8643], ["O", 0.6205, 0.6456, 0.6931], ["La", 0.6734, 0.3094, 0.8637], ["O", 0.3122, 0.6623, 0.6461], ["O", 0.7016, 0.7243, 0.8808], ["Hf", 0.8282, 0.318, 0.9333], ["Hf", 0.4849, 0.6738, 0.6683], ["O", 0.223, 0.0274, 0.6933], ["O", 0.1493, 0.3173, 0.9633], ["La", 0.8057, 0.945, 0.6814], ["La", 0.6983, 0.9464, 0.883], ["O", 0.0333, 0.7452, 0.8146], ["O", 0.1633, 0.3034, 0.6439], ["O", 0.9983, 0.4795, 0.9631], ["O", 0.841, 0.1688, 0.8579], ["O", 0.3007, 0.1378, 0.9609], ["O", 0.9984, 0.2424, 0.7993], ["O", 0.5358, 0.2345, 0.7632], ["O", 0.2775, 0.3538, 0.8287], ["O", 0.0997, 0.5085, 0.8376], ["La", 0.9452, 0.1944, 0.7412], ["La", 0.2907, 0.4946, 0.9331], ["O", 0.4746, 0.8192, 0.904], ["O", 0.1141, 0.6589, 0.6977], ["O", 0.9951, 0.3209, 0.9133], ["O", 0.8433, 0.5719, 0.717], ["La", 0.0938, 0.2854, 0.8671], ["Hf", 0.0228, 0.5754, 0.7365], ["O", 0.6725, 0.7844, 0.7471], ["O", 0.1492, 0.8149, 0.6438], ["O", 0.6989, 0.3239, 0.6434]]}, "structure_after_r2scan": {"lattice_angstrom": [[9.567, 5.524, 0.0], [-9.567, 5.524, 0.0], [0.0, 0.0, 46.368]], "sites_fractional": [["Ga", 0.9996, 0.5004, 0.5967], ["Ga", 0.1633, 0.8333, 0.6052], ["Ga", 0.9977, 0.9949, 0.6059], ["Ga", 0.1701, 0.3297, 0.6051], ["Ga", 0.3292, 0.6645, 0.6062], ["Ga", 0.3386, 0.1722, 0.6067], ["Ga", 0.4975, 0.5041, 0.603], ["Ga", 0.6638, 0.8322, 0.605], ["Ga", 0.5003, 0.0002, 0.6066], ["Ga", 0.6704, 0.3302, 0.604], ["Ga", 0.8265, 0.6616, 0.6057], ["Ga", 0.8347, 0.1649, 0.6068], ["N", 0.1666, 0.6681, 0.5905], ["N", 0.3342, 0.0017, 0.5925], ["N", 0.1661, 0.1611, 0.5914], ["N", 0.3278, 0.4994, 0.5902], ["N", 0.4956, 0.8323, 0.5918], ["N", 0.5049, 0.3371, 0.5914], ["N", 0.6665, 0.6689, 0.5901], ["N", 0.8341, 0.9997, 0.5921], ["N", 0.668, 0.1623, 0.5911], ["N", 0.8325, 0.4988, 0.5899], ["N", 0.9948, 0.8288, 0.5914], ["N", 0.0007, 0.3319, 0.5918], ["Ga", 0.1692, 0.6691, 0.5483], ["Ga", 0.3342, 0.0011, 0.5501], ["Ga", 0.1668, 0.1651, 0.5496], ["Ga", 0.3324, 0.5002, 0.5489], ["Ga", 0.4995, 0.8336, 0.5498], ["Ga", 0.5001, 0.3335, 0.5494], ["Ga", 0.667, 0.6676, 0.5489], ["Ga", 0.8336, 0.9997, 0.5498], ["Ga", 0.6665, 0.1652, 0.5494], ["Ga", 0.8313, 0.5003, 0.548], ["Ga", 0.999, 0.8329, 0.5496], ["Ga", 1.0, 0.3307, 0.5488], ["N", 0.0, 0.5, 0.5353], ["N", 0.1667, 0.8333, 0.5353], ["N", 0.0, 0.0, 0.5353], ["N", 0.1667, 0.3333, 0.5353], ["N", 0.3333, 0.6667, 0.5353], ["N", 0.3333, 0.1667, 0.5353], ["N", 0.5, 0.5, 0.5353], ["N", 0.6667, 0.8333, 0.5353], ["N", 0.5, 0.0, 0.5353], ["N", 0.6667, 0.3333, 0.5353], ["N", 0.8333, 0.6667, 0.5353], ["N", 0.8333, 0.1667, 0.5353], ["Ga", 0.0, 0.5, 0.4931], ["Ga", 0.1667, 0.8333, 0.4931], ["Ga", 0.0, 0.0, 0.4931], ["Ga", 0.1667, 0.3333, 0.4931], ["Ga", 0.3333, 0.6667, 0.4931], ["Ga", 0.3333, 0.1667, 0.4931], ["Ga", 0.5, 0.5, 0.4931], ["Ga", 0.6667, 0.8333, 0.4931], ["Ga", 0.5, 0.0, 0.4931], ["Ga", 0.6667, 0.3333, 0.4931], ["Ga", 0.8333, 0.6667, 0.4931], ["Ga", 0.8333, 0.1667, 0.4931], ["N", 0.1667, 0.6667, 0.4793], ["N", 0.3333, 1.0, 0.4793], ["N", 0.1667, 0.1667, 0.4793], ["N", 0.3333, 0.5, 0.4793], ["N", 0.5, 0.8333, 0.4793], ["N", 0.5, 0.3333, 0.4793], ["N", 0.6667, 0.6667, 0.4793], ["N", 0.8333, 1.0, 0.4793], ["N", 0.6667, 0.1667, 0.4793], ["N", 0.8333, 0.5, 0.4793], ["N", 0.0, 0.8333, 0.4793], ["N", 1.0, 0.3333, 0.4793], ["Ga", 0.1667, 0.6667, 0.4371], ["Ga", 0.3333, 1.0, 0.4371], ["Ga", 0.1667, 0.1667, 0.4371], ["Ga", 0.3333, 0.5, 0.4371], ["Ga", 0.5, 0.8333, 0.4371], ["Ga", 0.5, 0.3333, 0.4371], ["Ga", 0.6667, 0.6667, 0.4371], ["Ga", 0.8333, 1.0, 0.4371], ["Ga", 0.6667, 0.1667, 0.4371], ["Ga", 0.8333, 0.5, 0.4371], ["Ga", 0.0, 0.8333, 0.4371], ["Ga", 1.0, 0.3333, 0.4371], ["N", 0.0, 0.5, 0.4233], ["N", 0.1667, 0.8333, 0.4233], ["N", 0.0, 0.0, 0.4233], ["N", 0.1667, 0.3333, 0.4233], ["N", 0.3333, 0.6667, 0.4233], ["N", 0.3333, 0.1667, 0.4233], ["N", 0.5, 0.5, 0.4233], ["N", 0.6667, 0.8333, 0.4233], ["N", 0.5, 0.0, 0.4233], ["N", 0.6667, 0.3333, 0.4233], ["N", 0.8333, 0.6667, 0.4233], ["N", 0.8333, 0.1667, 0.4233], ["Ga", 0.0, 0.5, 0.3811], ["Ga", 0.1667, 0.8333, 0.3811], ["Ga", 0.0, 0.0, 0.3811], ["Ga", 0.1667, 0.3333, 0.3811], ["Ga", 0.3333, 0.6667, 0.3811], ["Ga", 0.3333, 0.1667, 0.3811], ["Ga", 0.5, 0.5, 0.3811], ["Ga", 0.6667, 0.8333, 0.3811], ["Ga", 0.5, 0.0, 0.3811], ["Ga", 0.6667, 0.3333, 0.3811], ["Ga", 0.8333, 0.6667, 0.3811], ["Ga", 0.8333, 0.1667, 0.3811], ["N", 0.1667, 0.6667, 0.3673], ["N", 0.3333, 1.0, 0.3673], ["N", 0.1667, 0.1667, 0.3673], ["N", 0.3333, 0.5, 0.3673], ["N", 0.5, 0.8333, 0.3673], ["N", 0.5, 0.3333, 0.3673], ["N", 0.6667, 0.6667, 0.3673], ["N", 0.8333, 1.0, 0.3673], ["N", 0.6667, 0.1667, 0.3673], ["N", 0.8333, 0.5, 0.3673], ["N", 0.0, 0.8333, 0.3673], ["N", 1.0, 0.3333, 0.3673], ["H", 0.3333, 1.0, 0.3453], ["H", 0.1667, 0.1667, 0.3453], ["H", 0.3333, 0.5, 0.3453], ["H", 0.5, 0.8333, 0.3453], ["H", 0.6667, 0.6667, 0.3453], ["H", 0.6667, 0.1667, 0.3453], ["H", 0.8333, 0.5, 0.3453], ["H", 0.0, 0.8333, 0.3453], ["H", 1.0, 0.3333, 0.3453], ["Ga", 0.0009, 0.497, 0.0032], ["Ga", 0.1711, 0.8379, 0.9994], ["Ga", 0.0047, 0.0026, 0.9995], ["Ga", 0.1653, 0.3307, 0.0019], ["Ga", 0.3352, 0.6704, 0.0004], ["Ga", 0.3274, 0.1631, 0.9993], ["Ga", 0.4985, 0.4989, 0.9961], ["Ga", 0.6681, 0.8348, 0.0069], ["Ga", 0.5023, 0.0059, 0.9994], ["Ga", 0.6694, 0.3366, 0.9996], ["Ga", 0.8434, 0.6719, 0.9986], ["Ga", 0.8331, 0.1687, 0.0002], ["N", 0.1677, 0.6684, 0.0142], ["N", 0.335, 0.0005, 0.0143], ["N", 0.1661, 0.1662, 0.0153], ["N", 0.3361, 0.5023, 0.0131], ["N", 0.5026, 0.8376, 0.0144], ["N", 0.4996, 0.3344, 0.0122], ["N", 0.67, 0.6662, 0.0118], ["N", 0.8353, 0.0022, 0.0139], ["N", 0.6686, 0.1698, 0.014], ["N", 0.8348, 0.5033, 0.0141], ["N", 0.0043, 0.8368, 0.0138], ["N", 0.9987, 0.3309, 0.0155], ["Ga", 0.1669, 0.6677, 0.056], ["Ga", 0.3332, 0.0002, 0.0558], ["Ga", 0.1671, 0.1664, 0.0563], ["Ga", 0.3342, 0.5002, 0.0553], ["Ga", 0.4987, 0.8344, 0.0566], ["Ga", 0.4994, 0.3331, 0.0547], ["Ga", 0.6669, 0.664, 0.0557], ["Ga", 0.8358, 0.0024, 0.0565], ["Ga", 0.6667, 0.1672, 0.0557], ["Ga", 0.8329, 0.5002, 0.0559], ["Ga", 0.0011, 0.834, 0.0556], ["Ga", 0.9999, 0.3328, 0.0568], ["N", 0.0, 0.5, 0.0698], ["N", 0.1667, 0.8333, 0.0698], ["N", 0.0, 0.0, 0.0698], ["N", 0.1667, 0.3333, 0.0698], ["N", 0.3333, 0.6667, 0.0698], ["N", 0.3333, 0.1667, 0.0698], ["N", 0.5, 0.5, 0.0698], ["N", 0.6667, 0.8333, 0.0698], ["N", 0.5, 0.0, 0.0698], ["N", 0.6667, 0.3333, 0.0698], ["N", 0.8333, 0.6667, 0.0698], ["N", 0.8333, 0.1667, 0.0698], ["Ga", 0.0, 0.5, 0.112], ["Ga", 0.1667, 0.8333, 0.112], ["Ga", 0.0, 0.0, 0.112], ["Ga", 0.1667, 0.3333, 0.112], ["Ga", 0.3333, 0.6667, 0.112], ["Ga", 0.3333, 0.1667, 0.112], ["Ga", 0.5, 0.5, 0.112], ["Ga", 0.6667, 0.8333, 0.112], ["Ga", 0.5, 0.0, 0.112], ["Ga", 0.6667, 0.3333, 0.112], ["Ga", 0.8333, 0.6667, 0.112], ["Ga", 0.8333, 0.1667, 0.112], ["N", 0.1667, 0.6667, 0.1258], ["N", 0.3333, 1.0, 0.1258], ["N", 0.1667, 0.1667, 0.1258], ["N", 0.3333, 0.5, 0.1258], ["N", 0.5, 0.8333, 0.1258], ["N", 0.5, 0.3333, 0.1258], ["N", 0.6667, 0.6667, 0.1258], ["N", 0.8333, 1.0, 0.1258], ["N", 0.6667, 0.1667, 0.1258], ["N", 0.8333, 0.5, 0.1258], ["N", 0.0, 0.8333, 0.1258], ["N", 1.0, 0.3333, 0.1258], ["Ga", 0.1667, 0.6667, 0.168], ["Ga", 0.3333, 1.0, 0.168], ["Ga", 0.1667, 0.1667, 0.168], ["Ga", 0.3333, 0.5, 0.168], ["Ga", 0.5, 0.8333, 0.168], ["Ga", 0.5, 0.3333, 0.168], ["Ga", 0.6667, 0.6667, 0.168], ["Ga", 0.8333, 1.0, 0.168], ["Ga", 0.6667, 0.1667, 0.168], ["Ga", 0.8333, 0.5, 0.168], ["Ga", 0.0, 0.8333, 0.168], ["Ga", 1.0, 0.3333, 0.168], ["N", 0.0, 0.5, 0.1818], ["N", 0.1667, 0.8333, 0.1818], ["N", 0.0, 0.0, 0.1818], ["N", 0.1667, 0.3333, 0.1818], ["N", 0.3333, 0.6667, 0.1818], ["N", 0.3333, 0.1667, 0.1818], ["N", 0.5, 0.5, 0.1818], ["N", 0.6667, 0.8333, 0.1818], ["N", 0.5, 0.0, 0.1818], ["N", 0.6667, 0.3333, 0.1818], ["N", 0.8333, 0.6667, 0.1818], ["N", 0.8333, 0.1667, 0.1818], ["Ga", 0.0, 0.5, 0.224], ["Ga", 0.1667, 0.8333, 0.224], ["Ga", 0.0, 0.0, 0.224], ["Ga", 0.1667, 0.3333, 0.224], ["Ga", 0.3333, 0.6667, 0.224], ["Ga", 0.3333, 0.1667, 0.224], ["Ga", 0.5, 0.5, 0.224], ["Ga", 0.6667, 0.8333, 0.224], ["Ga", 0.5, 0.0, 0.224], ["Ga", 0.6667, 0.3333, 0.224], ["Ga", 0.8333, 0.6667, 0.224], ["Ga", 0.8333, 0.1667, 0.224], ["N", 0.1667, 0.6667, 0.2379], ["N", 0.3333, 1.0, 0.2379], ["N", 0.1667, 0.1667, 0.2379], ["N", 0.3333, 0.5, 0.2379], ["N", 0.5, 0.8333, 0.2379], ["N", 0.5, 0.3333, 0.2379], ["N", 0.6667, 0.6667, 0.2379], ["N", 0.8333, 1.0, 0.2379], ["N", 0.6667, 0.1667, 0.2379], ["N", 0.8333, 0.5, 0.2379], ["N", 0.0, 0.8333, 0.2379], ["N", 1.0, 0.3333, 0.2379], ["H", 0.3333, 1.0, 0.2598], ["H", 0.1667, 0.1667, 0.2598], ["H", 0.3333, 0.5, 0.2598], ["H", 0.5, 0.8333, 0.2598], ["H", 0.6667, 0.6667, 0.2598], ["H", 0.6667, 0.1667, 0.2598], ["H", 0.8333, 0.5, 0.2598], ["H", 0.0, 0.8333, 0.2598], ["H", 1.0, 0.3333, 0.2598], ["O", 0.6539, 0.2726, 0.6988], ["O", 0.6856, 0.342, 0.96], ["O", 0.489, 0.8248, 0.6966], ["La", 0.2977, 0.1376, 0.7392], ["O", 0.7266, 0.2592, 0.8154], ["O", 0.7993, 0.6223, 0.6438], ["O", 0.7185, 0.0212, 0.7771], ["O", 0.2383, 0.0527, 0.7943], ["O", 0.3391, 0.5175, 0.6943], ["O", 0.8662, 0.51, 0.9135], ["La", 0.1237, 0.9755, 0.9188], ["La", 0.9612, 0.74, 0.6777], ["O", 0.4541, 0.7472, 0.7731], ["O", 0.4826, 0.5262, 0.6411], ["La", 0.2926, 0.5522, 0.8014], ["O", 0.1456, 0.6282, 0.775], ["Hf", 0.8318, 0.7349, 0.7475], ["Hf", 0.164, 0.1389, 0.6668], ["O", 0.3518, 0.2054, 0.6456], ["O", 0.7283, 0.9202, 0.8292], ["O", 0.07, 0.1924, 0.6967], ["O", 0.6474, 0.8303, 0.6441], ["Hf", 0.6475, 0.8001, 0.7918], ["O", 0.3053, 0.8861, 0.8232], ["La", 0.1258, 0.437, 0.6784], ["La", 0.3122, 0.8711, 0.6786], ["O", 0.5604, 0.4089, 0.8955], ["O", 0.4131, 0.6904, 0.8401], ["O", 0.3295, 0.3471, 0.7732], ["La", 0.4762, 0.2176, 0.9309], ["O", 0.1685, 0.201, 0.9106], ["O", 0.6733, 0.1978, 0.9073], ["La", 0.5388, 0.9435, 0.7426], ["O", 0.4988, 0.0096, 0.9604], ["O", 0.0247, 0.7562, 0.7557], ["La", 0.5286, 0.3665, 0.8002], ["O", 0.0686, 0.4236, 0.7268], ["O", 0.9916, 0.0046, 0.9607], ["La", 0.4729, 0.5545, 0.7357], ["O", 0.91, 0.8607, 0.7125], ["Hf", 0.9966, 0.1606, 0.9364], ["O", 0.6694, 0.5326, 0.7595], ["La", 0.9264, 0.5, 0.808], ["O", 0.1834, 0.6797, 0.9148], ["La", 0.8912, 0.7973, 0.8393], ["La", 0.4879, 0.5398, 0.8587], ["Hf", 0.3691, 0.8556, 0.9341], ["O", 0.833, 0.8011, 0.7894], ["O", 0.8931, 0.0091, 0.9066], ["La", 0.5784, 0.4248, 0.6694], ["O", 0.502, 0.5093, 0.9562], ["O", 0.3212, 0.929, 0.7486], ["Hf", 0.0231, 0.6364, 0.9404], ["O", 0.3495, 0.6941, 0.9616], ["O", 0.4873, 0.3636, 0.7169], ["La", 0.6956, 0.5961, 0.923], ["O", 0.9986, 0.983, 0.6468], ["O", 0.5473, 0.5985, 0.8067], ["O", 0.5124, 0.0195, 0.6471], ["O", 0.7436, 0.5125, 0.8356], ["O", 0.086, 0.0699, 0.8351], ["Hf", 0.2539, 0.0242, 0.8391], ["Hf", 0.1943, 0.834, 0.784], ["Hf", 0.6758, 0.3773, 0.7361], ["O", 0.1212, 0.8912, 0.8699], ["O", 0.0838, 0.1184, 0.7584], ["O", 0.8399, 0.1684, 0.6467], ["O", 0.4377, 0.1976, 0.845], ["O", 0.3394, 0.9953, 0.911], ["O", 0.7461, 0.0907, 0.7052], ["O", 0.8772, 0.6814, 0.959], ["Hf", 0.6821, 0.1656, 0.6678], ["O", 0.8558, 0.4089, 0.7575], ["Hf", 0.8002, 0.1289, 0.815], ["O", 0.8386, 0.174, 0.9602], ["Hf", 0.1558, 0.191, 0.7982], ["O", 0.1719, 0.8243, 0.9593], ["O", 0.2883, 0.4932, 0.8848], ["La", 0.2498, 0.7104, 0.8646], ["O", 0.6244, 0.6518, 0.6923], ["La", 0.6731, 0.3065, 0.8634], ["O", 0.3116, 0.6628, 0.6459], ["O", 0.6994, 0.721, 0.8809], ["Hf", 0.8249, 0.3172, 0.9333], ["Hf", 0.4834, 0.6737, 0.6683], ["O", 0.2242, 0.0292, 0.6928], ["O", 0.1466, 0.3155, 0.9632], ["La", 0.7968, 0.936, 0.6831], ["La", 0.6946, 0.9422, 0.882], ["O", 0.0339, 0.7431, 0.8149], ["O", 0.1604, 0.3029, 0.6437], ["O", 0.9981, 0.4806, 0.9631], ["O", 0.8342, 0.1701, 0.8577], ["O", 0.2989, 0.1384, 0.9611], ["O", 0.9954, 0.2409, 0.7997], ["O", 0.538, 0.2319, 0.762], ["O", 0.2752, 0.3525, 0.8286], ["O", 0.1007, 0.5063, 0.8378], ["La", 0.9441, 0.1954, 0.7415], ["La", 0.2834, 0.4938, 0.9327], ["O", 0.4722, 0.8214, 0.9037], ["O", 0.1139, 0.6584, 0.6976], ["O", 0.9927, 0.3215, 0.9135], ["O", 0.845, 0.5745, 0.7171], ["La", 0.0897, 0.2874, 0.8662], ["Hf", 0.024, 0.5764, 0.7368], ["O", 0.6744, 0.7847, 0.7468], ["O", 0.1492, 0.8152, 0.6438], ["O", 0.6937, 0.3217, 0.6429]]}, "definitions": "The barrier for holes is the channel's valence edge less the insulator's, and that for electrons is the insulator's conduction edge less the channel's. By our own rule, the glass's valence edge passes over one filled level for every 20 anions, which in oxides usually puts it 0.2 to 0.7 eV under the highest, and with nitrogen can put it further. Its conduction edge passes over up to as many empty levels that are spread over fewer than ten atoms.", "run_times": ["r²SCAN and HSE06 on the channel's crystal (4 atoms): 11 s on 16 vCPUs (Intel Xeon).", "melt, quench and vibrations of the glass with PET-MAD, 6 runs (100 atoms): 1,805 to 3,463 s each on 4 vCPUs (AMD EPYC).", "r²SCAN relaxation of the glass in the DFT code, 6 runs (100 atoms): 272 to 474 s each on 16 vCPUs (AMD EPYC, Intel Xeon).", "levels of the glass in the DFT code, once with HSE06 and twice with dielectric-dependent PBE0, 6 runs (100 atoms): 453 to 999 s each on 16 vCPUs (AMD EPYC, Intel Xeon).", "melt and quench of the insulator on the channel with PET-MAD, 10 runs (277 atoms): 908 to 1,810 s each on 16 vCPUs (AMD EPYC, Intel Xeon).", "r²SCAN relaxation of the stack in the DFT code, 10 runs (367 atoms): 410 to 1,238 s each on 16 vCPUs (AMD EPYC, Intel Xeon)."]}